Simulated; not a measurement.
{"formula": "BaGa2SiSe6", "space_group": "P1", "property": "band gap", "method": {"name": "HSE06, without phonons or spin–orbit coupling, but for the values that name the coupling", "program": "dft", "known_error": "In our tests on 150 semiconductors to which it gave 1 to 4 eV, HSE06 missed the measured gap by 0.3 eV on average, and was up to about 1 eV too narrow in ionic ones."}, "notes": ["In our tests on 16 gaps under 4 eV, HSE06 with the coupling was 0.2 eV narrower than measured on average, and it can be 1 eV narrower in an ionic crystal.", "Coordinates of k are in the reciprocal axes of the conventional cell."], "structure": {"cell": {"a": 6.411, "b": 6.518, "c": 6.644, "alpha": 98.99, "beta": 103.7, "gamma": 98.1}, "sites": [["Ba", "1a", 0, 0, 0], ["Ga", "1a", 0.5352, 0.395, 0.8318], ["Ga", "1a", 0.7988, 0.5354, 0.423], ["Si", "1a", 0.3809, 0.8255, 0.5637], ["Se", "1a", 0.1252, 0.5983, 0.2958], ["Se", "1a", 0.244, 0.131, 0.5821], ["Se", "1a", 0.4367, 0.7412, 0.8892], ["Se", "1a", 0.5724, 0.2576, 0.1487], ["Se", "1a", 0.6999, 0.8804, 0.4719], ["Se", "1a", 0.8844, 0.4487, 0.7651]], "relaxed_in": "r²SCAN+rVV10", "starting_structure": "a calculated one from the Materials Project"}, "values": {"band_gap_eV": 3.04, "gap_type": "indirect", "valence_top_at": "Γ", "conduction_bottom_at": "zone-boundary point k = (0, 0.5, −0.5)", "least_direct_gap_eV": 3.21, "least_direct_gap_at": "zone-boundary point k = (0, 0.5, −0.5)", "band_gap_with_spin_orbit_eV": 2.98}, "measured": ["Measured on BaGa2SiSe6 (alloy, R3): band gap 2.88 eV.", "Measured on BaGa2SiSe6 (trigonal, R3): band gap 2.88 eV."], "ground_state": {"method": "r²SCAN+rVV10", "program": "dft", "energy_above_hull_meV_per_atom": 0, "band_gap_eV": 2.54, "magnetic_order": "none"}, "notes_on_the_results": {"notes": ["The gap with spin–orbit coupling is HSE06's, less the 0.06 eV that the coupling takes from the gap in r²SCAN on this structure."]}, "run_times": {"this_property": ["HSE06 single point with band energies (10 atoms, 48 k-points, bands at 7 k-points): 65 s on 16 vCPUs (AMD EPYC).", "r²SCAN single point (10 atoms, 48 k-points): 19 s on 4 vCPUs (AMD EPYC).", "r²SCAN single point (10 atoms, 168 k-points): 15 s on 16 vCPUs (AMD EPYC).", "r²SCAN single point with band energies, 2 runs (10 atoms, 48 k-points): 12 s (bands at 60 k-points) and 18 s (bands at 155 k-points) on 16 vCPUs (AMD EPYC).", "r²SCAN single point with band energies (10 atoms, 48 k-points, bands at 30 k-points): 27 s on 4 vCPUs (AMD EPYC).", "r²SCAN+SOC single point with band energies (10 atoms, 48 k-points, with a search for the band edges over many further k-points): 75 s on 16 vCPUs (AMD EPYC).", "Together these used 52 vCPU-minutes.", "Of these, the runs added for a study of the band edges with spin–orbit coupling (methods run: r²SCAN, r²SCAN+SOC) used 35 vCPU-minutes.", "A calculation may also rest on runs that weren't added for it."]}}